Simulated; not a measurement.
{"formula": "SrThAs2", "space_group": "R-3m", "property": "effective masses", "method": {"name": "r²SCAN+rVV10 without spin–orbit coupling or phonons, as the bare bands' conductivity masses, averaged over each edge's carriers at 300 K", "program": "The DFT code and BoltzTraP2 26.3.1", "known_error": "We have no test on the bands of thorium, whose masses depend strongly on the functional."}, "notes": ["A carrier's mass is the harmonic mean over directions.", "The distance to the next band is the least at one k-point, among the states within 0.1 eV of the edge.", "Spin–orbit coupling splits a degenerate valence top, and can make the holes' density-of-states mass lighter.", "In reality an actinide's 5f bands are much changed by spin–orbit coupling and by correlation, which are left out, so the figures for any edge that is made of them are only a rough guide.", "Coordinates of k are in the reciprocal axes of the conventional cell.", "The remaining notes are on the crystal's structure and ground state.", "With spin–orbit coupling a gap in r²SCAN+rVV10 is usually too narrow, so it needn't be nearer the real one than the gap without."], "caution": "The crystal's structure or ground state is in some doubt; see the notes after the results.", "structure": {"cell": {"a": 4.347, "c": 21.483}, "sites": [["Sr", "3a", 0, 0, 0], ["Th", "3b", 0, 0, 0.5], ["As", "6c", 0, 0, 0.2425]], "relaxed_in": "r²SCAN+rVV10", "starting_structure": "a calculated one from the Alexandria database"}, "values": {"electron_mass_mₑ": 0.29, "electron_masses_by_direction_mₑ": {"in the ab plane": 0.29, "along c": 0.3}, "electron_density_of_states_mass_mₑ": 0.83, "effective_density_of_conduction_states_at_300_K_per_cm3": 1.9e+19, "conduction_bottom_at": "zone-boundary point k = (0, 0.5, 1)", "distance_to_the_next_conduction_band_eV": 1.78, "hole_mass_mₑ": 0.54, "hole_masses_by_direction_mₑ": {"in the ab plane": 0.47, "along c": 0.81}, "hole_density_of_states_mass_mₑ": 0.91, "effective_density_of_valence_states_at_300_K_per_cm3": 2.2e+19, "valence_top_at": "Γ", "distance_to_the_next_valence_band_eV": 0.0}, "ground_state": {"method": "r²SCAN+rVV10", "program": "dft", "energy_above_hull_meV_per_atom": 0, "magnetic_order": "none"}, "notes_on_the_results": {"notes": ["Two bands meet at the valence top, to within 5 meV.", "The remaining notes are on the crystal's structure and ground state.", "At its size, the gap in r²SCAN+rVV10 is typically 20 to 40% too narrow, by our tests, and can be under half the real one."]}, "run_times": {"this_property": ["r²SCAN+rVV10 single point with band energies, 6 runs (4 atoms, 196 k-points): from 8 s (bands at 58 k-points) to 13 s (bands at 320 k-points) on 4 vCPUs (AMD EPYC), summing to 69 s.", "BoltzTraP2, band interpolation and Boltzmann transport (4 atoms, 4 bands, 766 irreducible k-points): 32 s on 4 vCPUs (Intel Xeon).", "Together these used 6.7 vCPU-minutes."]}}